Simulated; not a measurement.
{"formula": "FeNi2Pt6", "space_group": "P4_2/mnm", "property": "magnetic ground state among collinear orders", "method": {"name": "r²SCAN", "program": "dft", "known_error": "On metals of V to Ni other than oxides and halides in our tests, it told rightly whether a magnet has a net moment or is an antiferromagnet in 82 of 96, made strong magnets' net moments 14% too large on average, and gave moments to 13 of 22 that have no magnetic order. Its competing phases and elements may have used any of our builds. Put on one zero, their energies agreed within 0.13 meV per atom in nine of ten, but about one magnetic run in fifty ended in another state."}, "notes": ["The moments are spins alone, and a site's is that within a sphere whose radius is about 0.4 of its atom's shortest bond.", "A label such as Pt1 counts that element's sites, in the structure's order.", "The values with spin–orbit coupling rest on a further run, with no atom moved and the spins started along c. All the others leave it out.", "Moments that are too large can reverse the polarisation's sign, as they do in iron.", "r²SCAN puts the magnetic metals Cr, Fe and Co too low in energy beside many of their compounds, so one that has been made can seem unstable, most of all where that element is among its competing phases.", "In our tests r²SCAN made most magnetic metals' net moments too large, a few by over half. A weak moment can be several times too large, and even a large one may not be real."], "caution": "Some of these results are doubtful; see the notes after them.", "values": {"magnetic_order": "ferromagnetic", "kind_of_order_is_decided_in_this_method": true, "net_moment_μB_per_formula_unit": 7.13, "magnetisation_T": 0.66, "site_moments_μB": {"Fe": 3.47, "Ni": 0.99, "Pt1": 0.34, "Pt2": 0.33}, "spin_polarisation_at_fermi_level_percent": -34, "with_spin_orbit": {"sizes_of_spin_moments_μB": {"Fe": 3.44, "Ni": 0.95, "Pt": 0.32}, "net_spin_moment_μB_per_formula_unit": 6.95}, "without_it_on_the_same_k_points": {"sizes_of_spin_moments_μB": {"Fe": 3.46, "Ni": 0.98, "Pt": 0.33}, "net_spin_moment_μB_per_formula_unit": 7.09}, "list_of_orders": [{"order": "parallel spins", "energy_meV_per_magnetic_atom": 0}, {"order": "spins opposed in none of the Fe–Fe pairs at 3.88 Å and 1/4 at 6.03 Å", "energy_meV_per_magnetic_atom": 23}, {"order": "spins opposed in none of the Fe–Fe pairs at 3.88 Å and half at 6.03 Å", "energy_meV_per_magnetic_atom": 39}, {"order": "spins opposed in none of the Fe–Fe pairs at 3.88 Å and all at 6.03 Å", "energy_meV_per_magnetic_atom": 71}, {"order": "spins opposed in all of the Fe–Fe pairs at 3.88 Å and half at 6.03 Å", "energy_meV_per_magnetic_atom": 120}]}, "structure": {"cell": {"a": 8.076, "c": 3.877}, "sites": [["Fe", "2a", 0, 0, 0], ["Ni", "4f", 0.3292, 0.3292, 0], ["Pt", "4g", 0.3471, 0.6529, 0], ["Pt", "8i", 0.0046, 0.6754, 0]], "relaxed_in": "r²SCAN", "starting_structure": "a calculated one from the Alexandria database"}, "ground_state": {"method": "r²SCAN", "program": "dft", "energy_above_hull_meV_per_atom": 12}, "notes_on_the_results": {"notes": ["By their coarse meshes of k-points, the list's energies can be several meV off.", "The polarisation is averaged over about 0.1 eV, and is negative since it favours the minority spin.", "The crystal lies 12 meV per atom above another structure of this formula, one built by analogy with a form of FeNi₂Pd₆, in space group Fmmm.", "This is the lowest state found from seven collinear starts. The list's distances and energies, per Fe or Ni atom, are from rougher runs with fewer k-points, on the structure relaxed from parallel spins. With the two compared states relaxed and with the full k-points, the best other state of short period (spins opposed in none of the pairs at 3.88 Å and half at 6.03 Å) lies 41 meV per Fe or Ni atom higher. An order that turns over less often, as with two layers up and two down, or unevenly, as with one spin in four, lies closer to parallel spins, at +23 meV per Fe or Ni atom in the rougher runs, but isn't counted as the best other state. The list leaves out further states, from +120 up."]}}